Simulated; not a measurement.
{"property": "migration barrier, by several methods", "host": "Si3N4", "host_structure": "β-phase", "defect": "interstitial Ag", "charge": 0, "unpaired_electrons": 1, "definition": "The highest point of the lowest path that was found on which the guest can travel without end in at least one direction, counted from the defect's lowest form (a form is a relaxed local minimum), at a fixed charge and spin. As for diffusion in equilibrium, the path needn't pass through that form, though a guest that starts there has to get out of it first. The guest may take a host atom's site while that atom stays beside it (within 3.3 Å for the lowest form, unless the path has a lower one, and about 4.3 Å on the way, or 0.3 Å more in the larger cell). It leaves out the energy to form the defect, and any trapping at others. That path is r²SCAN's, for travel along [0 0 1]. A rough first look in r²SCAN tried the charges +2, +1 and 0, and set aside +2, for which it had no lowest form that held its carriers. This one was taken as the lowest of the rest over part of the gap. It needn't be the stable one at a given Fermi level.", "in_every_method": "The structures are r²SCAN's, in fixed supercells on the host's r²SCAN lattice, and the other methods' values are at those. A method shares the doubts of those that it builds on. There is no zero-point, thermal or spin–orbit term, and the two functionals have no added dispersion term. The number of unpaired electrons is held.", "check_against_measurements": "Only the two functionals were set against measurements of anything like this defect. The search can miss a lower form or path, which no later method would mend, and a measured barrier can include trapping or be along a harder direction.", "methods": [{"method": "r²SCAN", "program": "dft", "how": "Plane-wave PAW DFT, on the host's r²SCAN lattice, with the supercell fixed and all atoms free. Forms were relaxed from many starts and joined by climbing-image elastic bands, in r²SCAN at 420 eV, in 126 sites with one mean-value k-point. The search then went on from its low forms and hops in 280 sites with the Γ point. In all it took 60 relaxations and 25 bands in r²SCAN. r²SCAN's barrier is from single points on the deciding structures, at 520 eV with one mean-value k-point. Those runs were made earlier, and aren't among the times below.", "known_error": "It missed 10 loosely measured barriers of interstitials, most in nitrides, by 0.43 eV on average (at worst 1.15 too low).", "barrier_eV": 0.09}, {"method": "HSE06", "program": "dft", "how": "r²SCAN's value, plus the change from r²SCAN to HSE06 in self-consistent single points, in 126 sites at 520 eV with one mean-value k-point.", "known_error": "With its own structures it did about as well as r²SCAN on those.", "barrier_eV": 0.07}, {"method": "RPA+ on r²SCAN's orbitals", "program": "dft", "how": "r²SCAN's value, plus the change from r²SCAN to exact exchange with random-phase correlation and a local short-range correction, evaluated once on r²SCAN's orbitals. That is for the whole cell of 126 sites at 500 eV, without the cores' correlation, at the one k-point (½, ½, 0).", "known_error": "It wasn't checked on this sort of defect, and was no nearer than r²SCAN to other guests' measured barriers. Another k-point moved its change by up to 0.24 eV in a test with a small gap, and by 0.03 or less in four others.", "doubts": ["Some of these results are doubtful; see the notes after them."], "barrier_eV": 0.05, "each_run_with_its_scf": ["32.9 minutes on 32 vCPUs, with 32 GiB", "36.5 minutes on 32 vCPUs, with 32 GiB"], "notes_on_the_results": {"doubts": ["The program warned of lost_moment, as given below."]}}, {"method": "RPA+ on HSE06's orbitals", "program": "dft", "how": "HSE06's value, plus the change from HSE06 to exact exchange with random-phase correlation and a local short-range correction, evaluated once on HSE06's orbitals. That is for the whole cell of 126 sites at 500 eV, without the cores' correlation, at the one k-point (½, ½, 0).", "known_error": "It wasn't checked on this sort of defect, and was no nearer than r²SCAN to other guests' measured barriers. Other k-points moved its change by up to 0.05 eV in five hops in Si and Ge.", "doubts": ["Some of these results are doubtful; see the notes after them."], "barrier_eV": 0.06, "each_run_with_its_scf": ["45.0 minutes on 32 vCPUs, with 43 GiB", "48.5 minutes on 32 vCPUs, with 43 GiB"], "notes_on_the_results": {"doubts": ["The program warned of lost_moment, as given below."]}}, {"method": "CCSD(T) embedded in RPA+", "program": "dft", "how": "The value in RPA+ on HSE06's orbitals, plus the change when coupled cluster with singles, doubles and perturbative triples replaces it for a region around the defect, in the same cell and at the same k-point. It keeps about 8 to 11 virtual natural orbitals for each occupied one, with an MP2 correction for more. The rest of the crystal stays in RPA+.", "known_error": "It wasn't checked on this sort of defect, and was no nearer than r²SCAN to other guests' measured barriers. A larger region or more virtual orbitals moved it by up to 0.03 eV in five simple closed-shell hops.", "why_null": "It wasn't run, since a region of whole shells, with all the nearest neighbours of the atoms that change, would have over about 33 occupied orbitals, the limit that was set for these machines' memory.", "barrier_eV": null}], "warnings_in_those_runs": {"lost_moment": "An atom or the cell lost its initial magnetic moment."}, "structures": {"about": "r²SCAN's places in the smaller cell, in Å, of the atoms near the change, at the minimum and then at the saddle, where like atoms are paired by nearness. The saddle needn't lie beside the minimum, so the arrows needn't show a single hop, and an atom's periodic image may be nearer to the guest than the place that is shown.", "unit_cell_ang": [[7.605, 0.0, 0.0], [-3.803, 6.587, 0.0], [0.0, 0.0, 2.906]], "supercell_ang": [[0.0, 0.0, 8.717], [0.0, 13.173, 0.0], [-11.408, -6.587, 0.0]], "atoms": ["Ag 0.00 0.00 0.00 → 0.00 0.00 0.72", "N 1.08 -2.29 0.00 → 1.09 -2.28 -0.01", "N 1.44 2.08 0.00 → 1.43 2.08 -0.01", "N -2.52 0.21 0.00 → -2.51 0.20 -0.01", "N -1.06 2.22 1.45 → -1.09 2.28 1.45", "N -1.40 -2.03 1.45 → -1.43 -2.08 1.45", "N 2.46 -0.19 1.45 → 2.51 -0.20 1.45", "Si -0.22 2.69 0.00 → -0.22 2.71 -0.01", "Si -2.22 -1.54 0.00 → -2.24 -1.54 -0.01", "Si 2.44 -1.16 0.00 → 2.45 -1.17 -0.01", "Si 0.22 -2.71 1.45 → 0.22 -2.71 1.45", "Si 2.24 1.54 1.45 → 2.24 1.54 1.45", "Si -2.46 1.17 1.45 → -2.45 1.16 1.45", "N -1.39 -2.03 -1.46 → -1.37 -1.98 -1.45", "N 2.45 -0.19 -1.46 → 2.40 -0.20 -1.45", "N -1.06 2.22 -1.46 → -1.03 2.18 -1.45", "Si 2.24 1.54 -1.46 → 2.23 1.54 -1.46", "Si 0.22 -2.71 -1.46 → 0.22 -2.70 -1.46", "Si -2.46 1.17 -1.46 → -2.44 1.16 -1.46", "N 1.37 1.97 2.90 → 1.37 1.98 2.89", "N 1.02 -2.17 2.90 → 1.03 -2.18 2.89", "N -2.39 0.20 2.90 → -2.40 0.20 2.89"]}, "run_times": ["r²SCAN single point, in the DFT code, 2 runs (127 atoms): 19 s each on 16 vCPUs (AMD EPYC).", "HSE06 single point, in the DFT code, 2 runs (127 atoms): 101 to 116 s each on 16 vCPUs (AMD EPYC).", "RPA+ single point on r²SCAN's orbitals, in the DFT code, 2 runs (127 atoms): 1,977 to 2,191 s each on 32 vCPUs (AMD EPYC).", "RPA+ single point on HSE06's orbitals, in the DFT code, 2 runs (127 atoms): 2,702 to 2,911 s each on 32 vCPUs (AMD EPYC)."]}